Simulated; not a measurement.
{"material": "amorphous Zr₉₄Hf₆ oxide", "nominal_atomic_percent": {"Hf": 2.0, "O": 66.67, "Zr": 31.33}, "how_its_cells_were_made": "The learned potential PET-MAD-S 1.6 cooled 6 melts of about 99 atoms (starting temperature 3500 to 4400 K) at 81 to 230 K/ps, with its pressure corrected to DFT's, to 45% of their starting temperature, and then to 300 K in a few ps. VASP, in r²SCAN+rVV10 without spin, then relaxed each glass's atoms and volume at 0 K. Springs kept the hot anions from pairing. So fast a quench leaves more disorder than a real glass has, and the composition may really crystallise or unmix.", "cell": "Number 4 of 6. One cell's values scatter about the glass's.", "atoms_in_the_cell": {"Hf": 2, "O": 66, "Zr": 31}, "structure": {"method": "A learned potential's quench, last relaxed in r²SCAN+rVV10 by our DFT code.", "cubic_cell_side_angstrom": 10.672, "positions_angstrom": {"Hf": [[4.38, 8.35, 2.55], [7.68, 6.35, 7.73]], "O": [[2.98, 10.13, 6.23], [0.48, 8.43, 5.85], [10.57, 2.56, 0.06], [6.4, 9.95, 10.17], [8.18, 7.12, 5.63], [7.38, 10.39, 8.01], [4.04, 1.69, 7.38], [7.12, 2.33, 0.39], [4.47, 9.48, 8.3], [2.18, 8.57, 2.67], [3.46, 3.02, 1.11], [1.03, 0.64, 5.32], [8.97, 0.75, 9.58], [4.77, 6.67, 9.12], [0.14, 9.98, 3.41], [9.08, 3.46, 8.57], [1.03, 6.18, 3.58], [9.18, 5.14, 4.26], [4.86, 5.1, 4.69], [8.97, 8.26, 7.88], [6.47, 10.12, 2.68], [8.98, 3.77, 2.02], [6.59, 2.23, 7.59], [2.53, 1.0, 3.09], [1.35, 10.26, 8.29], [4.19, 9.76, 4.08], [6.68, 4.99, 6.59], [7.29, 7.43, 9.61], [6.25, 7.81, 6.97], [8.31, 9.51, 4.43], [0.25, 1.84, 7.97], [0.4, 7.15, 0.99], [7.65, 6.31, 2.49], [5.95, 10.3, 5.98], [3.71, 6.41, 2.9], [7.71, 1.36, 4.21], [1.24, 10.61, 0.88], [9.29, 0.0, 6.53], [5.53, 4.72, 1.34], [5.23, 1.74, 2.4], [1.38, 4.33, 8.74], [2.89, 5.29, 10.61], [10.35, 2.12, 3.53], [8.95, 5.56, 0.28], [6.9, 4.64, 9.74], [3.53, 5.05, 6.7], [1.72, 2.91, 6.09], [5.97, 7.71, 3.98], [1.9, 7.29, 8.34], [9.56, 5.75, 7.22], [2.23, 1.66, 9.96], [6.75, 3.99, 3.68], [4.44, 3.92, 8.71], [3.12, 7.68, 5.29], [5.97, 7.84, 1.23], [4.88, 2.42, 4.91], [8.66, 9.29, 1.16], [9.67, 7.65, 3.12], [0.91, 4.64, 1.51], [1.0, 5.4, 5.96], [9.34, 2.75, 5.96], [4.38, 10.07, 1.12], [4.91, 1.39, 10.19], [10.39, 9.21, 9.91], [2.77, 3.93, 3.66], [3.43, 7.8, 0.61]], "Zr": [[4.52, 8.8, 6.23], [8.34, 9.32, 9.63], [6.94, 6.09, 0.54], [7.72, 8.41, 2.8], [3.08, 0.92, 1.1], [5.3, 3.45, 10.41], [6.28, 0.56, 1.02], [9.88, 5.69, 2.18], [2.77, 5.72, 4.82], [0.49, 8.53, 7.96], [7.76, 9.15, 6.33], [5.7, 0.69, 4.22], [2.08, 1.14, 7.11], [8.59, 3.22, 3.92], [1.96, 9.55, 4.48], [10.27, 6.66, 5.18], [2.2, 6.39, 1.56], [8.61, 1.64, 7.66], [0.13, 9.01, 1.61], [5.49, 0.59, 8.34], [6.76, 5.87, 4.56], [1.7, 3.59, 10.63], [0.35, 0.69, 9.81], [0.06, 3.94, 7.21], [4.73, 3.71, 3.04], [4.89, 8.37, 10.06], [3.08, 5.68, 8.59], [1.55, 2.37, 4.13], [8.75, 3.49, 10.6], [9.66, 0.42, 4.61], [5.04, 3.61, 6.68]]}}, "density": {"method": "The volume that VASP's r²SCAN+rVV10 gave after the learned potential's quench.", "known_error": "It was 4% from the measured density (root mean square) in 45 oxide glasses and dense films.", "g_per_cm3": 5.79}, "thermal_conductivity": {"method": "Calculated by the harmonic theory of Allen and Feldman, in r²SCAN+rVV10 without spin, by our plane-wave PAW DFT code. That relaxed the cell's atoms again at its volume, to 0.003 eV/Å, and found its force constants by perturbation theory, at 500 eV and Γ. They were interpolated to 4×4×4 wavevectors, with the long-ranged forces of the Born charges. A mode's diffusivity sums its couplings to the others by the heat flux, and we gave that sum's delta function a Gaussian's standard deviation of 1.2 meV, which is four spacings of the lower half of the modes. The modes have Bose–Einstein statistics, and the structure is frozen at every temperature. Anharmonicity, the long free paths of sound waves, any electrons' heat and a film's interfaces are left out.", "known_error": "It usually reads low, and it failed its check on films. For about 55 bulk oxide glasses at room temperature, it gave a median 0.8 of the measured value, and 0.65 to 1.1 for eight in ten. About a quarter of those were measured as diffusivities, which we multiplied by our own heat capacities. For 19 oxide and nitride films the median was 0.8 too, but that range was 0.5 to 1.6, and it predicted the changes between one laboratory's films no better than assuming none. In–Zn and In–Ga–Zn oxides read 0.45 to 0.75, and no oxide of Hf or Zr could be checked. Other temperatures are nearly unchecked, and the cold values can be much lower still, as Si₃N₄'s was at 100 K.", "at_300_k_w_per_m_k": 1.04, "along_x_y_and_z_at_300_k_w_per_m_k": [1.06, 1.04, 1.01], "by_temperature_w_per_m_k": {"100 K": 0.487, "150 K": 0.704, "200 K": 0.858, "250 K": 0.964, "300 K": 1.04, "400 K": 1.13, "500 K": 1.18, "600 K": 1.21}}, "dielectric_response": {"method": "Perturbation theory in r²SCAN+rVV10 by our DFT code, on a shifted 2×2×2 mesh, with the ions' part from the harmonic modes at Γ. One soft mode can dominate that part in a cell.", "known_error": "These weren't themselves checked against measurements. In 356 oxide cells both constants were a median 2% above those of a method in VASP, whose static constant erred by about 25% against measured oxides. That one was 1.6 to 1.8 times too high for five of nine films with much La or Zr, and only 0.4 to 0.6 of the four highest measured constants, those of Nb₂O₅, SrTa₂O₆, LaLuO₃ and a bismuth borate.", "electronic_dielectric_constant": 4.78, "static_dielectric_constant": 23.6, "mean_born_charges_e": {"Hf": 5.16, "O": -2.59, "Zr": 5.19}}, "notes_on_the_results": {"remarks": ["1 of the 6 melts showed Bragg peaks at first, and ended amorphous only when cooled again, faster."]}, "run_times": ["r²SCAN+rVV10 relaxation, perturbation theory with a field and Allen–Feldman sums in our DFT code (99 atoms): 570 s on 16 vCPUs (AMD EPYC)."]}